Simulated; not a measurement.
{"title": "Selective deposition: binding and first reactions of PhSH [benzenethiol] on methylated amorphous SiO₂ (a model of SiOCH), with 2.8 Si–CH₃ and 1.4 OH per nm²", "notation": "A star marks what is bound to the surface.", "series": [{"series": "Selective deposition: PhSH [benzenethiol] on each surface", "what_changes": "the surface"}, {"series": "Selective deposition: each inhibitor on methylated amorphous SiO₂ (a model of SiOCH), with 2.8 Si–CH₃ and 1.4 OH per nm²", "what_changes": "the inhibitor"}], "method": {"slab": "The slab was cut from a glass that the learned potential PET-MAD-S 1.6 quenched from the melt, and that r²SCAN+rVV10 relaxed to zero stress. Its lower part is held, and the cut bonds there are capped with H or OH. That potential chose which silanols to condense, and CH₃ then took the place of four of the six OH that were left. One OH lies in the open, and the other is sheltered, on a Si that also bears a CH₃. r²SCAN+rVV10 relaxed that, and found none of a learned potential's annealed forms lower. For this record DFT relaxed all but the 34 held atoms of the slab's 109 (Si₂₉C₄H₂₀O₅₆), in a periodic cell of 12.05 by 12.04 Å at 91° (1.45 nm²) that is 32.5 Å high.", "dft": "Plane-wave PAW DFT, with a cutoff of 540 eV (around which the plane waves fade out), the Γ point alone, Gaussian smearing of 0.01 eV and a dipole correction. Each gas is one molecule in a box, at the same cutoff. Structures were converged on r²SCAN+rVV10's own forces, to 0.03 eV/Å unless a doubt says otherwise, by our optimiser, in which a learned potential only chooses the next point. Each energy is then a single point with a search for lower electronic states, magnetic ones included. The values in HSE06-D3(BJ), optB88-vdW, rev-vdW-DF2 and ωB97M-V are such single points on r²SCAN+rVV10's structures, and not those methods' own minima or saddles.", "search_for_poses": "Poses of the whole molecule were proposed by the learned potential PET-MAD-S 1.6.0 and another learned potential, from 240 starts and by brief heating. DFT relaxed 6 of the lowest. The bound state is the lowest that stayed whole, of those and of the reactions' own starts, and a lower one may exist.", "search_for_reactions": "The sorts of reaction were chosen by rule, from the molecule's groups and the face's sites. Each was searched with the potential PET-MAD (PET-MAD-S 1.6, learned from r²SCAN without spin), with D3(BJ) added, from many docked starts at a few sites of each kind and from the lowest poses, by climbing from half-made bonds and by driving them. A second search with a learned potential proposed further paths. DFT followed the likeliest paths of the likeliest sorts, going by their tops and by how firmly their products are held. A product is its own path's, and a lower one may lie at another site. A saddle has a negative curvature in DFT, and was followed down on both sides. No barrier was searched for between the gas, the bound state and a path's own start. A lower path, or another reaction altogether, may exist.", "warnings": "The optimiser's points go through the program's interface for dynamics, which can warn of a trajectory's energy whenever the search jumps to an unrelated structure. A real change of electronic state at a given structure shows against its single point, and is then listed as a doubt.", "states": "All of these are r²SCAN+rVV10's, unless a key names another method. An atom's number is its place in the cell, and a bonded neighbour is any atom within about 1.3 times the sum of the covalent radii, which at a saddle can be a mere contact. Energies count from the surface before the step, with any arriving gas far away. An imaginary wavenumber is from DFT's curvature along a direction that the optimiser's model gave, so its size is a lower limit. A slab's gap and edges are those of the whole thin slab at its k-points, surface states and underside included, so they aren't the material's own. Where a molecule has no bound empty level, its LUMO is a state of its box. The dipole is the whole cell's, and is positive where its positive end is on top. Lists of vibrations hold the other atoms still, and so can give a smaller imaginary one. Positions are those of the molecule and the atoms that hold it, with the vacuum along +z."}, "known_errors": ["This method's transition states missed our check against measurements: r²SCAN+rVV10 put 18 of 19, mostly of small molecules on silicon and metals, lower against the gas than experiments do, and was off by 0.38 eV on average (76% of their mean size, or 3.7 decades in a rate at 250 °C), and rev-vdW-DF2 by 0.30 eV (59%). A second check judged r²SCAN+rVV10's mean errors by pass marks that we fixed beforehand. Its measurements are mostly of small molecules, and its desorptions mostly of weakly bound ones, near 200 K. The 55 free-energy barriers to desorption from metals were 22% off, mostly too high, which passes, but is no better than guessing one value for all (rev-vdW-DF2 was 30% off, mostly too low, and misses). Without Au and Ag r²SCAN+rVV10's error is 32%, which would miss. The 31 on bare oxides and graphite were 18% off, which passes (rev-vdW-DF2 was 29% off, and misses). The 20 prefactors of desorption were 1.5 decades off, mostly too high, which only just passes, but is no better than guessing one value for all. The 16 free-energy barriers to a first reaction on metals were 26% off, mostly too low, which misses (rev-vdW-DF2 was 26% off, mostly too low, and misses). The 14 free-energy barriers to a layer's decomposition on metals were 51% off, mostly too high, which misses, and is no better than guessing one value for all (rev-vdW-DF2 was 50% off, and misses). The worst was four times too high, in a perfect layer that left its fragments no free site, and 3 more layers gave no value. The 10 chances that a precursor reacts at a collision were 4.2 decades off, too high in 8, which misses, and is no better than guessing one value for all (rev-vdW-DF2 was 4.0 decades off, too high in 8, and misses). About half of those references are our estimates from the dose that saturates a face, whereas the calculation is for its best site. The 12 chances that H₂ or CH₄ reacts at a collision with a metal were 1.6 decades off, too high in 12, which passes (rev-vdW-DF2 was 1.0 decades off, too high in 10, and passes). The 43 full layers' densities were 27% off, which misses. On metals the outcome was right for 42 of 43 molecules that react on heating, and 18 of 27 that leave whole, which misses. Another 5 of its slowest cases hadn't ended. No rate was checked for a precursor of Mo, Ru or Hf, on a native oxide, or for any precursor on a layer.", "In r²SCAN+rVV10, 39 bound states moved by 0.02 eV on average (1% of the binding), and by 0.2 eV at most. The tops of 34 fastest reactions moved by 0.11 eV (11% of the barrier): four were lower by 0.1 to 0.5 eV, and three were higher, the worst by 0.8 and 1.2 eV. Once a slower reaction's top fell by 0.5 eV, which made it the fastest. Both searches share their potentials and their rules for sites, so they can miss the same path.", "Outside the rates, energies are electronic ones, extrapolated to no smearing, with no zero-point, thermal or entropy terms and no spin–orbit coupling. They hold for this slab and coverage, and the slab's size wasn't varied for this case.", "The face is one ideal slab, without steps, defects or impurities other than any that its description names, and it carries one such molecule in each cell.", "These are calculated steps on ideal slabs, and no forecast of whether or where a film grows, even where the methods agree. A rule that we built on such steps called 22 of 50 published cases of selective deposition rightly (44%), where always saying “no selectivity” gets 25.", "The SiOCH slab may not be in its lowest form. "], "doubts": ["This is one patch of 1.5 nm² of one glass, whose sites differ from each other and from other patches'. It has strained small rings, and hollows about 5 Å deep. Its methyls are all on top, where a real low-k film also has them inside, and often pores."], "binding": {"value": {"quantity": "adsorption energy, which is negative where it binds. With its sign turned it's the barrier to desorption, if none lies in the way of adsorption", "eV": {"r²SCAN+rVV10": -0.81, "HSE06-D3(BJ)": -0.98, "optB88-vdW": -1.03, "rev-vdW-DF2": -0.78, "ωB97M-V": -0.88}, "agreement": "The slab's 5 methods with dispersion agree on the sign, and span 0.25 eV, or 31% of r²SCAN+rVV10's value."}, "relaxed_poses_above_the_lowest_in_r²SCAN+rVV10_eV": "0.00, 0.00, 0.01, 0.04, 0.07, 0.07. These are the relaxations' own energies, before any search for a lower magnetic state.", "held_by": "1 hydrogen bond between its S and the face's H", "shortest_distances_Å": {"its S to the face's H": 2.5}, "states": {"the surface alone": {"bonded_neighbours_Å": {"Si67": "O76 1.60, O59 1.62, O73 1.63, O61 1.63", "H107": "O106 0.96"}, "bader_charges_e": {"Si67": 3.36, "H107": 0.61}, "gap_eV": {"r²SCAN+rVV10": 6.29, "HSE06-D3(BJ)": 7.33}, "band_edges_from_the_vacuum_eV": {"r²SCAN+rVV10": {"highest_filled": -7.73, "lowest_empty": -1.43}, "HSE06-D3(BJ)": {"highest_filled": -8.57, "lowest_empty": -1.24}}, "dipole_e_Å": -0.13}, "the free molecule": {"bonded_neighbours_Å": {"S110": "H117 1.34, C111 1.76", "H117": "S110 1.34"}, "bader_charges_e": {"S110": 0.1, "H117": -0.04}, "homo_lumo_gap_eV": {"r²SCAN+rVV10": 4.36, "HSE06-D3(BJ)": 5.11}}, "the bound molecule": {"bonded_neighbours_Å": {"Si67": "O76 1.60, O59 1.62, O73 1.63, O61 1.63", "H107": "O106 0.97", "S110": "H117 1.34, C111 1.77", "H117": "S110 1.34"}, "bader_charges_e": {"Si67": 3.36, "H107": 0.61, "S110": 0.04, "H117": 0.02, "sum over the atoms from the gas": 0.05}, "gap_eV": {"r²SCAN+rVV10": 4.43, "HSE06-D3(BJ)": 5.11}, "dipole_e_Å": -0.19}}, "vibrations": {"method": "r²SCAN+rVV10, harmonic, with imaginary wavenumbers written as negative", "moving_atoms": "C6H6S", "zero_point_energy_less_the_reactants_eV": 0.03, "wavenumbers_per_cm": [3185, 3179, 3173, 3162, 3154, 2669, 1617, 1609, 1505, 1472, 1360, 1336, 1203, 1181, 1111, 1102, 1047, 1019, 1009, 987, 940, 914, 854, 758, 713, 709, 628, 478, 417, 409, 281, 265, 198, 94, 74, 60, 56, 30, 25]}, "positions_Å": "O59 4.17 -2.80 12.87; O61 2.92 -0.42 13.25; Si67 3.53 -1.77 13.95; O73 2.45 -2.54 14.88; O76 4.70 -1.30 14.94; O106 -0.93 0.93 15.91; H107 0.03 0.85 15.94; S110 2.41 0.99 16.72; C111 2.93 2.67 16.48; C112 3.40 3.13 15.25; C113 3.75 4.46 15.11; C114 3.64 5.34 16.18; C115 3.19 4.87 17.41; C116 2.84 3.54 17.57; H117 3.26 0.43 15.84; H118 3.46 2.46 14.40; H119 4.11 4.82 14.15; H120 3.91 6.39 16.06; H121 3.11 5.55 18.25; H122 2.50 3.17 18.52"}, "reactions": [{"sort": "condensation of its S–H with the face's O–H group", "equation": "OH* + PhSH → SPh* + H₂O", "reacting_bonds": {"where_the_path's_search_began": "in place of an OH bonded to one Si", "bonds_to_form": ["H117–O106", "Si71–S110"], "bonds_to_break": ["S110–H117", "Si71–O106"]}, "outcome": "One saddle was found on the path. The product has a lower form, which a learned potential found and DFT relaxed, and the way to it wasn't calculated.", "values": [{"quantity": "barrier, from the bound molecule to the highest saddle", "eV": {"r²SCAN+rVV10": 1.81, "HSE06-D3(BJ)": 1.9, "optB88-vdW": 1.92, "rev-vdW-DF2": 1.75, "ωB97M-V": 1.97}, "agreement": "The slab's 5 methods with dispersion span 0.22 eV, or 12% of r²SCAN+rVV10's value."}, {"quantity": "energy of the highest saddle, from the reactants apart", "eV": {"r²SCAN+rVV10": 1.0, "HSE06-D3(BJ)": 0.92, "optB88-vdW": 0.9, "rev-vdW-DF2": 0.97, "ωB97M-V": 1.09}, "agreement": "The slab's 5 methods with dispersion agree on the sign, and span 0.19 eV, or 19% of r²SCAN+rVV10's value."}, {"quantity": "reaction energy with all the products on the surface, from the reactants apart", "eV": {"r²SCAN+rVV10": 0.17, "HSE06-D3(BJ)": 0.0, "optB88-vdW": 0.01, "rev-vdW-DF2": 0.15, "ωB97M-V": 0.12}, "agreement": "The slab's 5 methods with dispersion span 0.17 eV, or 100% of r²SCAN+rVV10's value."}, {"quantity": "reaction energy with the by-product in the gas, from the reactants apart", "eV": {"r²SCAN+rVV10": 0.53, "HSE06-D3(BJ)": 0.35, "optB88-vdW": 0.4, "rev-vdW-DF2": 0.48, "ωB97M-V": 0.46}, "agreement": "The slab's 5 methods with dispersion agree on the sign, and span 0.18 eV, or 34% of r²SCAN+rVV10's value."}, {"quantity": "the same, with the product in its settled form", "eV": {"r²SCAN+rVV10": 0.33, "HSE06-D3(BJ)": 0.1, "optB88-vdW": 0.17, "rev-vdW-DF2": 0.27, "ωB97M-V": 0.22}, "agreement": "The slab's 5 methods with dispersion agree on the sign, and span 0.23 eV, or 70% of r²SCAN+rVV10's value."}, {"quantity": "desorption energy of the by-product, which includes the surface's relaxation afterwards, with no barrier searched for", "eV": {"r²SCAN+rVV10": 0.36, "HSE06-D3(BJ)": 0.34, "optB88-vdW": 0.39, "rev-vdW-DF2": 0.32, "ωB97M-V": 0.34}, "agreement": "The slab's 5 methods with dispersion agree on the sign, and span 0.07 eV, or 19% of r²SCAN+rVV10's value."}], "states": [{"state": "the path's start", "is": "a minimum", "energy_eV": -0.44, "lengths_Å": {"H117–O106": 3.34, "Si71–S110": 4.23, "S110–H117": 1.34, "Si71–O106": 1.62}, "bonded_neighbours_Å": {"Si71": "O78 1.61, O106 1.62, O65 1.62, O66 1.64", "O106": "H107 0.96, Si71 1.62", "S110": "H117 1.34, C111 1.76", "H117": "S110 1.34"}, "bader_charges_e": {"Si71": 3.35, "O106": -1.46, "S110": 0.15, "H117": -0.01, "sum over the atoms from the gas": 0.03}, "gap_eV": {"r²SCAN+rVV10": 4.15, "HSE06-D3(BJ)": 4.9}, "dipole_e_Å": 0.14}, {"state": "the saddle", "is": "a saddle", "energy_eV": 1.0, "lengths_Å": {"H117–O106": 1.1, "Si71–S110": 2.47, "S110–H117": 1.79, "Si71–O106": 1.8}, "angles_deg": {"S110–H117–O106": 128, "Si71–O106–H117": 96, "H117–S110–Si71": 60, "O106–Si71–S110": 74}, "imaginary_wavenumber_per_cm": 476, "bonded_neighbours_Å": {"Si71": "O78 1.62, O66 1.66, O65 1.66, O106 1.80, S110 2.47", "O106": "H107 0.97, H117 1.10, Si71 1.80", "S110": "C111 1.77, Si71 2.47", "H117": "O106 1.10"}, "bader_charges_e": {"Si71": 3.27, "O106": -1.34, "S110": -0.47, "H117": 0.55}, "gap_eV": {"r²SCAN+rVV10": 4.32, "HSE06-D3(BJ)": 4.94}, "dipole_e_Å": -0.04}, {"state": "the path's end", "is": "a minimum", "energy_eV": 0.17, "lengths_Å": {"H117–O106": 0.97, "Si71–S110": 2.12, "S110–H117": 2.47, "Si71–O106": 4.35}, "bonded_neighbours_Å": {"Si71": "O78 1.61, O65 1.62, O66 1.64, S110 2.12", "O106": "H107 0.96, H117 0.97", "S110": "C111 1.78, Si71 2.12", "H117": "O106 0.97"}, "bader_charges_e": {"Si71": 3.24, "O106": -1.18, "S110": -0.71, "H117": 0.57}, "gap_eV": {"r²SCAN+rVV10": 4.75, "HSE06-D3(BJ)": 5.52}, "dipole_e_Å": -0.07}, {"state": "the surface after the step", "is": "a minimum", "lengths_Å": {"Si71–S110": 2.12}, "bonded_neighbours_Å": {"Si71": "O78 1.61, O65 1.62, O66 1.64, S110 2.12", "S110": "C111 1.78, Si71 2.12"}, "bader_charges_e": {"Si71": 3.23, "S110": -0.7}, "gap_eV": {"r²SCAN+rVV10": 4.59, "HSE06-D3(BJ)": 5.38}, "band_edges_from_the_vacuum_eV": {"r²SCAN+rVV10": {"highest_filled": -5.95, "lowest_empty": -1.36}, "HSE06-D3(BJ)": {"highest_filled": -6.42, "lowest_empty": -1.05}}, "dipole_e_Å": 0.04}, {"state": "the leaving gas", "is": "a molecule of H₂O", "lengths_Å": {"H117–O106": 0.96}, "bonded_neighbours_Å": {"O106": "H117 0.96, H107 0.96", "H117": "O106 0.96"}, "bader_charges_e": {"O106": -1.13, "H117": 0.57}, "homo_lumo_gap_eV": {"r²SCAN+rVV10": 7.22, "HSE06-D3(BJ)": 7.97}}, {"state": "the settled product", "bonded_neighbours_Å": {"Si71": "O78 1.61, O65 1.62, O66 1.64, S110 2.11", "S110": "C111 1.80, Si71 2.11"}, "bader_charges_e": {"Si71": 3.24, "S110": -0.71}, "gap_eV": {"r²SCAN+rVV10": 4.8, "HSE06-D3(BJ)": 5.65}, "dipole_e_Å": -0.03}], "vibrations_at_its_top": {"method": "r²SCAN+rVV10, harmonic, with imaginary wavenumbers written as negative", "moving_atoms": "C6H7OSSi", "zero_point_energy_less_the_reactants_eV": -0.0, "wavenumbers_per_cm": [3684, 3185, 3177, 3173, 3160, 3153, 1989, 1618, 1606, 1506, 1468, 1359, 1328, 1205, 1180, 1132, 1108, 1100, 1048, 1019, 1002, 983, 918, 857, 848, 832, 757, 711, 708, 686, 629, 539, 516, 490, 429, 409, 401, 338, 314, 245, 167, 150, 99, 87, 53, 47, 29, -458]}, "positions_Å": {"the saddle": "O65 10.71 1.71 13.42; O66 10.63 -0.81 13.91; Si71 10.31 0.64 14.63; O78 8.82 1.21 14.94; O106 11.73 1.26 15.54; H107 12.52 1.55 15.06; S110 10.36 -0.62 16.75; C111 9.52 0.39 17.94; C112 9.95 1.67 18.30; C113 9.27 2.39 19.27; C114 8.15 1.86 19.89; C115 7.71 0.59 19.54; C116 8.39 -0.14 18.57; H117 11.71 0.49 16.32; H118 10.83 2.10 17.83; H119 9.62 3.38 19.54; H120 7.62 2.42 20.65; H121 6.84 0.16 20.01; H122 8.06 -1.14 18.30", "the surface after the step": "O65 10.74 1.82 13.44; O66 10.54 -0.79 13.81; Si71 10.30 0.67 14.51; O78 8.79 1.06 14.92; S110 11.61 0.53 16.17; C111 10.89 1.46 17.50; C112 11.65 2.47 18.10; C113 11.17 3.12 19.23; C114 9.93 2.77 19.76; C115 9.18 1.76 19.17; C116 9.66 1.10 18.05; H118 12.61 2.73 17.68; H119 11.76 3.90 19.69; H120 9.56 3.28 20.64; H121 8.22 1.48 19.59; H122 9.09 0.30 17.60"}}, {"sort": "scission of its S–H bond", "equation": "PhSH → SPh* + H*, by S–H scission, opening one of the face's Si–O bonds", "reacting_bonds": {"where_the_path's_search_began": "with the molecule's H brought to an O atom bonded to two Si, and its S to a Si atom bonded to four O, across the bond between those", "bonds_to_form": ["H117–O89", "S110–Si75"], "bonds_to_break": ["S110–H117", "O89–Si75"]}, "outcome": "One saddle was found on the path.", "doubts": ["Some of these results are doubtful; see the notes after them."], "values": [{"quantity": "barrier, from the bound molecule to the highest saddle", "eV": {"r²SCAN+rVV10": 2.21, "HSE06-D3(BJ)": 2.25, "optB88-vdW": 2.24, "rev-vdW-DF2": 2.13, "ωB97M-V": 2.23}, "agreement": "The slab's 5 methods with dispersion span 0.12 eV, or 5% of r²SCAN+rVV10's value."}, {"quantity": "energy of the highest saddle, from the reactants apart", "eV": {"r²SCAN+rVV10": 1.41, "HSE06-D3(BJ)": 1.28, "optB88-vdW": 1.22, "rev-vdW-DF2": 1.35, "ωB97M-V": 1.35}, "agreement": "The slab's 5 methods with dispersion agree on the sign, and span 0.19 eV, or 13% of r²SCAN+rVV10's value."}, {"quantity": "reaction energy with all the products on the surface, from the reactants apart", "eV": {"r²SCAN+rVV10": -1.23, "HSE06-D3(BJ)": -1.41, "optB88-vdW": -1.29, "rev-vdW-DF2": -1.11, "ωB97M-V": -1.25}, "agreement": "The slab's 5 methods with dispersion agree on the sign, and span 0.30 eV, or 24% of r²SCAN+rVV10's value."}], "notes": ["Where two minima follow each other on the path, the saddle between them wasn't located. They can differ in conformation or in bonding."], "states": [{"state": "the saddle", "is": "a saddle", "energy_eV": 1.41, "lengths_Å": {"H117–O89": 0.97, "S110–Si75": 2.26, "S110–H117": 2.74, "O89–Si75": 1.88}, "angles_deg": {"S110–H117–O89": 89, "Si75–O89–H117": 111, "H117–S110–Si75": 56, "O89–Si75–S110": 88}, "imaginary_wavenumber_per_cm": 54, "bonded_neighbours_Å": {"Si75": "O80 1.65, O73 1.67, O64 1.72, O89 1.88, S110 2.26", "O89": "H117 0.97, Si62 1.71, Si75 1.88", "S110": "C111 1.77, Si75 2.26", "H117": "O89 0.97"}, "bader_charges_e": {"Si75": 3.24, "O89": -1.53, "S110": -0.59, "H117": 0.65, "sum over the atoms from the gas": -0.03}, "gap_eV": {"r²SCAN+rVV10": 4.08, "HSE06-D3(BJ)": 4.85}, "dipole_e_Å": -0.38}, {"state": "the path's end", "is": "a minimum", "energy_eV": -1.23, "lengths_Å": {"H117–O89": 0.96, "S110–Si75": 2.14, "S110–H117": 4.85, "O89–Si75": 3.78}, "bonded_neighbours_Å": {"Si75": "O80 1.60, O64 1.61, O73 1.62, S110 2.14", "O89": "H117 0.96, Si62 1.62", "S110": "C111 1.79, Si75 2.14", "H117": "O89 0.96"}, "bader_charges_e": {"Si75": 3.24, "O89": -1.45, "S110": -0.72, "H117": 0.62, "sum over the atoms from the gas": -0.05}, "gap_eV": {"r²SCAN+rVV10": 4.89, "HSE06-D3(BJ)": 5.67}, "dipole_e_Å": -0.01}], "notes_on_the_results": {"doubts": ["At the saddle none of the step's own bonds is clearly forming or breaking: each is either well beyond a bond's length or little changed by the unstable mode, in which H117 moves most. So it's either a very loose saddle or that of another motion on the way, such as a group's turning. Values that rest on it are this path's, and a better path may lie lower."]}}], "rates": {"about": "Rates are by transition-state theory, from each named method's energies on r²SCAN+rVV10's structures, with a value for each temperature. The spread is the range of the methods' logarithms. rev-vdW-DF2 and optB88-vdW are close kin, so their agreement shows little. Gases are ideal, with their translation, rigid rotation, symmetry number and spin. Calculated vibrations are r²SCAN+rVV10's harmonic ones, of the whole molecule and of the surface's light atoms that it engages. A small imaginary one counts as real, and any under 50 cm⁻¹ is raised to that. Estimated vibrations come from a rule of ours, which turns a gas's rigid motions into soft vibrations and is fitted to calculated ones, so their prefactors are only typical ones. On 919 calculated states, most of them outside that fit, it misses the free energy's thermal part by 12% on average (about 13-fold in a rate at 280 °C), and by far more with bulky ligands, so it's shifted to match a like calculated state where there is one. Every site is taken to cover 0.2 nm², to match the calculated one, to ignore its neighbours and to trap each molecule that strikes it while it's empty. Desorption follows from that by detailed balance. “At once” marks a constant over kT/h, about 10¹³ s⁻¹, where this theory fails and no spread is given. A reaction's rate is how fast an unreacted site is converted for good, if that were its only reaction. A product can fall back until its by-product leaves, or until a further step uses it up, which is assumed to take a second. Only the time that a site spends unreacted is counted, so a rate can exceed that step's. The rate includes the wait for a molecule, so it can't exceed the collisions, and methods that all reach that limit may still differ on the barrier. Tunnelling, other conformers and a weakly bound molecule's free gliding are left out, so the spread isn't the whole error. These are single steps on an ideal face, and not rates of growth.", "celsius": [150, 250, 350, 450], "gas_pressure_Pa": 10, "log10_collisions_with_a_site_per_second": [4.4, 4.3, 4.3, 4.3], "the_whole_molecule": {"vibrations": "calculated", "entropy_of_adsorption_J_per_mol_K_at_250_C_and_1_bar": -170, "desorption": {"log10_prefactor_per_second_at_250_C": 17.0, "arrhenius_activation_energy_eV_at_250_C": {"r²SCAN+rVV10": 0.69, "rev-vdW-DF2": 0.66, "optB88-vdW": 0.91, "HSE06-D3(BJ)": 0.86, "ωB97M-V": 0.77}, "log10_rate_constant_per_second": {"r²SCAN+rVV10": [8.8, 10.4, 11.4, 12.1], "rev-vdW-DF2": [9.1, 10.6, 11.6, 12.3], "optB88-vdW": [6.1, 8.2, 9.6, 10.6], "HSE06-D3(BJ)": [6.7, 8.7, 10.0, 11.0], "ωB97M-V": [7.8, 9.6, 10.8, 11.6], "spread": [3.0, 2.4, 2.0, 1.7]}}, "log10_share_of_sites_taken_if_it_did_not_react": {"r²SCAN+rVV10": [-4.4, -6.0, -7.1, -7.9], "rev-vdW-DF2": [-4.7, -6.3, -7.3, -8.1], "optB88-vdW": [-1.8, -3.9, -5.3, -6.3], "HSE06-D3(BJ)": [-2.3, -4.4, -5.7, -6.7], "ωB97M-V": [-3.4, -5.3, -6.5, -7.3], "spread": [2.9, 2.4, 2.0, 1.8]}}, "reactions": [{"equation": "OH* + PhSH → SPh* + H₂O", "vibrations": "calculated", "over_its_transition_state_from_the_bound_molecule": {"log10_prefactor_per_second_at_250_C": 11.8, "arrhenius_activation_energy_eV_at_250_C": {"r²SCAN+rVV10": 1.76, "rev-vdW-DF2": 1.7, "optB88-vdW": 1.88, "HSE06-D3(BJ)": 1.85, "ωB97M-V": 1.92}, "log10_rate_constant_per_second": {"r²SCAN+rVV10": [-9.2, -5.2, -2.5, -0.5], "rev-vdW-DF2": [-8.5, -4.6, -2.0, -0.1], "optB88-vdW": [-10.6, -6.3, -3.4, -1.3], "HSE06-D3(BJ)": [-10.3, -6.1, -3.2, -1.1], "ωB97M-V": [-11.1, -6.8, -3.8, -1.6], "spread": [2.6, 2.2, 1.8, 1.5]}}, "log10_reverse_rate_constant_per_second": {"r²SCAN+rVV10": [2.3, 4.0, 5.1, 5.9], "rev-vdW-DF2": [2.5, 4.1, 5.2, 6.0], "optB88-vdW": [1.7, 3.4, 4.6, 5.5], "HSE06-D3(BJ)": [1.3, 3.1, 4.4, 5.3], "ωB97M-V": [0.8, 2.7, 4.0, 5.0], "spread": [1.7, 1.4, 1.2, 1.0]}, "desorption_of_its_by_product": {"log10_prefactor_per_second_at_250_C": 14.4, "arrhenius_activation_energy_eV_at_250_C": {"r²SCAN+rVV10": 0.25, "rev-vdW-DF2": 0.21, "optB88-vdW": 0.28, "HSE06-D3(BJ)": 0.23, "ωB97M-V": 0.23}, "log10_rate_constant_per_second": {"r²SCAN+rVV10": [11.4, 12.0, 12.4, 12.6], "rev-vdW-DF2": [11.8, 12.3, 12.6, 12.8], "optB88-vdW": [11.0, 11.7, 12.1, 12.4], "HSE06-D3(BJ)": [11.6, 12.1, 12.5, 12.7], "ωB97M-V": [11.7, 12.2, 12.5, 12.8], "spread": [0.8, 0.6, 0.5, 0.4]}}, "log10_chance_that_a_colliding_molecule_reacts_before_it_leaves": {"r²SCAN+rVV10": [-18.0, -15.6, -13.9, -12.7], "rev-vdW-DF2": [-17.5, -15.2, -13.6, -12.4], "optB88-vdW": [-16.7, -14.5, -13.0, -11.9], "HSE06-D3(BJ)": [-17.0, -14.8, -13.2, -12.1], "ωB97M-V": [-19.0, -16.4, -14.6, -13.2], "spread": [2.3, 1.9, 1.6, 1.3]}, "log10_rate_per_site_per_second_if_it_were_the_only_reaction": {"r²SCAN+rVV10": [-13.6, -11.2, -9.6, -8.4], "rev-vdW-DF2": [-13.2, -10.9, -9.3, -8.1], "optB88-vdW": [-12.3, -10.2, -8.7, -7.6], "HSE06-D3(BJ)": [-12.6, -10.4, -8.9, -7.8], "ωB97M-V": [-14.6, -12.0, -10.3, -9.0], "spread": [2.3, 1.8, 1.6, 1.4]}}, {"equation": "PhSH → SPh* + H*, by S–H scission, opening one of the face's Si–O bonds", "vibrations": "calculated and estimated", "over_its_transition_state_from_the_bound_molecule": {"log10_prefactor_per_second_at_250_C": 11.8, "log10_rate_constant_per_second": {"r²SCAN+rVV10": [-14.7, -9.6, -6.2, -3.7], "rev-vdW-DF2": [-13.7, -8.9, -5.6, -3.2], "optB88-vdW": [-15.1, -9.9, -6.4, -3.9], "HSE06-D3(BJ)": [-15.2, -10.0, -6.5, -4.0], "ωB97M-V": [-14.9, -9.8, -6.4, -3.9], "spread": [1.5, 1.1, 0.9, 0.8]}}, "log10_rate_per_site_per_second_if_it_were_the_only_reaction": {"r²SCAN+rVV10": [-19.1, -15.6, -13.3, -11.6], "rev-vdW-DF2": [-18.4, -15.1, -12.9, -11.2], "optB88-vdW": [-16.8, -13.8, -11.8, -10.3], "HSE06-D3(BJ)": [-17.5, -14.4, -12.2, -10.7], "ωB97M-V": [-18.4, -15.1, -12.8, -11.2], "spread": [2.3, 1.8, 1.5, 1.3]}}]}, "run_times": ["placing of the adsorbate's starts, by geometry alone: 3 s on 4 vCPUs (Intel Xeon).", "relaxations with a learned potential, and not DFT, 2 runs (122 atoms): 2 to 47 s each on one shared H100.", "anneals by molecular dynamics, and relaxations with a learned potential, and not DFT, 3 runs (119 to 122 atoms): 44 to 64 s each on one shared H100.", "search for poses with the learned potential PET-MAD-S 1.6.0 and D3 (122 atoms): 1,925 s on 16 vCPUs (AMD EPYC).", "r²SCAN+rVV10 relaxation, with the learned potential PET-MAD choosing the steps, 12 runs (109 to 122 atoms): 42 to 78 s each on 16 vCPUs (AMD EPYC, Intel Xeon).", "r²SCAN+rVV10 single point, with a search for lower electronic states, 15 runs (109 to 122 atoms): 48 to 284 s each on 16 vCPUs (AMD EPYC, Intel Xeon).", "r²SCAN+rVV10 relaxation of a molecule in the DFT code, with the learned potential PET-MAD choosing the steps, 2 runs (3 to 13 atoms): 24 to 27 s each on 8 vCPUs (AMD EPYC, Intel Xeon).", "r²SCAN+rVV10 single point of a molecule in the DFT code, with a search for lower electronic states, 2 runs (3 to 13 atoms): 23 to 46 s each on 8 vCPUs (AMD EPYC).", "search for the step's paths with the learned potential PET-MAD and D3(BJ), 2 runs (122 atoms): 3,442 to 4,267 s each on 16 vCPUs (AMD EPYC).", "first guesses at the step's saddles with the learned potential PET-MAD and D3(BJ), 2 runs (122 atoms): 533 to 952 s each on 16 vCPUs (AMD EPYC).", "searches for saddles and their ends with a learned potential, and not DFT, 6 runs (122 atoms): 27 to 390 s each on one shared H100.", "turning groups about their bonds, with no energies, 2 runs: 2 to 6 s each on 4 vCPUs (AMD EPYC).", "checks of the proposed structures with the learned potential PET-MAD and D3(BJ), 2 runs (122 atoms): 220 to 331 s each on 8 vCPUs (AMD EPYC).", "r²SCAN+rVV10 search for saddles and their ends in the DFT code, with the learned potential PET-MAD choosing the steps, 2 runs (122 atoms): 1,583 to 4,642 s each on 16 vCPUs (AMD EPYC).", "rev-vdW-DF2 single point, with a search for lower electronic states, 3 runs (109 to 122 atoms): 34 to 64 s each on 16 vCPUs (AMD EPYC).", "optB88-vdW single point, with a search for lower electronic states, 3 runs (109 to 122 atoms): 43 to 74 s each on 16 vCPUs (AMD EPYC).", "HSE06-D3(BJ) single point, with a search for lower electronic states, 3 runs (109 to 122 atoms): 14 to 17 s each on one H200.", "ωB97M-V single point, with a search for lower electronic states, 3 runs (109 to 122 atoms): 30 to 32 s each on one H200.", "rev-vdW-DF2 single point of a molecule in the DFT code, with a search for lower electronic states, 2 runs (3 to 13 atoms): 15 to 41 s each on 8 vCPUs (AMD EPYC).", "optB88-vdW single point of a molecule in the DFT code, with a search for lower electronic states, 2 runs (3 to 13 atoms): 14 to 34 s each on 8 vCPUs (AMD EPYC).", "HSE06-D3(BJ) single point of a molecule in the DFT code, with a search for lower electronic states, 2 runs (3 to 13 atoms): 17 to 47 s each on 8 vCPUs (AMD EPYC).", "ωB97M-V single point of a molecule in the DFT code, with a search for lower electronic states, 2 runs (3 to 13 atoms): 49 to 115 s each on 8 vCPUs (AMD EPYC).", "rev-vdW-DF2 single points on 4 structures in the DFT code, with a search for lower electronic states, 2 runs (122 atoms): 211 to 258 s each on 16 vCPUs (AMD EPYC).", "optB88-vdW single points on 4 structures in the DFT code, with a search for lower electronic states, 2 runs (122 atoms): 203 to 292 s each on 16 vCPUs (AMD EPYC).", "HSE06-D3(BJ) single points on 4 structures in the DFT code, with a search for lower electronic states, 2 runs (122 atoms): 51 to 62 s each on one H200.", "ωB97M-V single points on 4 structures in the DFT code, with a search for lower electronic states, 2 runs (122 atoms): 110 to 138 s each on one H200.", "r²SCAN+rVV10 force constants by finite differences in the DFT code, 7 runs (109 to 122 atoms): 374 to 1,572 s each on 16 vCPUs (AMD EPYC, Intel Xeon).", "r²SCAN+rVV10 force constants by finite differences in the DFT code, 2 runs (3 to 13 atoms): 76 to 500 s each on 8 vCPUs (AMD EPYC)."]}